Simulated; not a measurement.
{"formula": "Ca2BiAt", "space_group": "R-3m", "property": "spin–orbit splittings at the band edges", "method": {"name": "r²SCAN with spin–orbit coupling", "program": "dft", "known_error": "In our tests on 11 semiconductors with no atom heavier than tellurium, r²SCAN's split-off energies were typically 5% under the measured ones (in Carrier and Wei, arXiv:cond-mat/0403409), while its gaps are usually too narrow, and its spin splittings have had only one test against measurement (Sakano et al., arXiv:1205.3005)."}, "notes": ["The bands, and so the gap, were made self-consistent with spin–orbit coupling, with no atom moved.", "The crystal has an inversion, which with time reversal keeps every level twofold, so no band's spins are split.", "The remaining notes are on the crystal's structure and ground state.", "Nearly all the compounds of At from which the hull is built are copies of like elements' compounds, so a missing competing phase is likelier than usual.", "Spin–orbit coupling, left out unless a result names it, is strong in At. In our r²SCAN tests it raised four astatides' formation energies by 0.2 eV per At atom, lowered KAtF₄'s by as much, and narrowed the astatides' gaps by up to 0.9 eV.", "The ground state's two gaps alone don't show whether spin–orbit coupling has inverted the bands.", "Without spin–orbit coupling, the gap in r²SCAN+rVV10 of a compound of Pb, Bi or Po can be far wider than the real one, as it is in PbTe and Bi₂Te₃.", "With spin–orbit coupling a gap in r²SCAN+rVV10 is usually too narrow, unless the bands are inverted, so it needn't be nearer the real one than the gap without."], "caution": "Some of these results are doubtful; see the notes after them.", "values": {"r²SCAN_gap_without_the_coupling_eV": 1.32, "r²SCAN_gap_with_the_coupling_eV": 0.82, "valence_top_at": "Γ", "conduction_bottom_at": "Γ", "valence_spin_splitting_meV": 0, "valence_spin_splitting_coefficient_α_eV_Å": 0, "conduction_spin_splitting_meV": 0, "conduction_spin_splitting_coefficient_α_eV_Å": 0}, "structure": {"cell": {"a": 4.691, "c": 22.892}, "sites": [["Ca", "6c", 0, 0, 0.265], ["Bi", "3a", 0, 0, 0], ["At", "3b", 0, 0, 0.5]], "relaxed_in": "r²SCAN+rVV10", "starting_structure": "a guess, made by putting other elements into another crystal's structure, with its cell estimated from like compounds, by learned potentials and a fit to DFT's volumes"}, "ground_state": {"method": "r²SCAN+rVV10", "program": "dft", "energy_above_hull_meV_per_atom": 17, "magnetic_order": "none"}, "notes_on_the_results": {"notes": ["In so narrow a gap the coupling may have inverted the bands, which this calculation doesn't check.", "Without the coupling, the valence edge at Γ has three levels within 572 meV. With it, the second pair of levels there lies 330 meV lower than the first, and the third 1.90 eV lower. The closest fit to one threefold level has a split-off energy of 1.66 eV. That doesn't count as a value, since levels so far apart may be unrelated, and fit by chance.", "Without the coupling, the conduction edge isn't a threefold level that lies clear of the other bands, so it gets no split-off energy."]}, "run_times": {"this_property": ["r²SCAN single point, 2 runs (4 atoms): 5 s (64 k-points) and 13 s (256 k-points) on 4 vCPUs (Intel Xeon).", "r²SCAN single point with band energies, 2 runs (4 atoms, 64 k-points): 8 s (bands at 7 k-points) and 10 s (bands at 48 k-points) on 4 vCPUs (Intel Xeon).", "r²SCAN+SOC single point with band energies (4 atoms, 64 k-points, with a search for the band edges over many further k-points): 32 s on 16 vCPUs (Intel Xeon).", "Together these used 11 vCPU-minutes."]}}